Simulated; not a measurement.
{"formula": "IrAsTe", "space_group": "P2_13", "property": "dielectric response", "method": {"name": "r²SCAN perturbation theory, at 0 K", "program": "dft"}, "notes": ["In our tests on crystals that have gaps under 1.5 eV and no Pb or Bi, the electronic permittivity was up to 40% off.", "The indices and the reflectance, at normal incidence, hold well below the gap and above the vibrations, and the polarisability is by Clausius and Mossotti's relation.", "Tensors have x along a and y in the plane of a and b, and a Born tensor is that of the atom at its site's listed position, with a row for each direction of the field.", "The listed frequencies are harmonic, at Γ and transverse, with each degenerate set given once. Stability away from Γ wasn't calculated.", "The static permittivity is for a cell that keeps its shape, so it leaves out any part from a piezoelectric strain.", "The values leave out spin–orbit coupling."], "caution": "Some of these results are doubtful; see the notes after them.", "values": {"static_permittivity": 21.6, "electronic_permittivity": 17.1, "ionic_permittivity": 4.58, "refractive_index": 4.13, "principal_refractive_indices": [4.131, 4.131, 4.131], "birefringence": 0.0, "reflectance_below_the_gap": 0.372, "electronic_polarisability_Å3_per_formula_unit": 12.0, "static_permittivity_tensor": [[21.6, 0, 0], [0, 21.6, 0], [0, 0, 21.6]], "electronic_permittivity_tensor": [[17.1, 0, 0], [0, 17.1, 0], [0, 0, 17.1]], "born_charges_e": [{"site": "Ir", "mean": -4.49, "tensor": [[-4.49, -0.88, -0.37], [-0.37, -4.49, -0.88], [-0.88, -0.37, -4.49]]}, {"site": "As", "mean": 2.64, "tensor": [[2.64, 0.32, 0.18], [0.18, 2.64, 0.32], [0.32, 0.18, 2.64]]}, {"site": "Te", "mean": 1.85, "tensor": [[1.85, 0.23, 0.12], [0.12, 1.85, 0.23], [0.23, 0.12, 1.85]]}], "infrared_active_frequencies_cm-1": [109, 153, 165, 188, 202, 231, 238, 250], "permittivity_that_each_adds": [0.29, 0.45, 0.9, 0.29, 0.39, 0.57, 1.59, 0.11], "other_optical_frequencies_cm-1": [105, 121, 162, 181, 225, 229], "highest_polar_longitudinal_frequency_cm-1": 256}, "structure": {"cell": {"a": 6.204}, "sites": [["Ir", "4a", 0.0111, 0.0111, 0.0111], ["As", "4a", 0.6221, 0.6221, 0.6221], ["Te", "4a", 0.3784, 0.3784, 0.3784]], "relaxed_in": "r²SCAN", "starting_structure": "a calculated one from the Materials Project"}, "ground_state": {"method": "r²SCAN", "program": "dft", "energy_above_hull_meV_per_atom": 0, "magnetic_order": "none"}, "notes_on_the_results": {"notes": ["The k-mesh may be coarse for the vibrations. It wasn't refined further, since a small error in their forces would change the static permittivity by under 4%.", "Of the 4.58 that the ions add to the mean permittivity, 1.59 comes from the vibration at 238 cm⁻¹ (kinetic energy 80% As and 16% Ir), 0.90 from that at 165 cm⁻¹ (63% Te and 29% Ir) and 0.57 from that at 231 cm⁻¹ (80% As and 13% Ir). The lowest vibration that adds 0.1 or more is at 109 cm⁻¹ (54% Ir, 31% Te and 14% As), and adds 0.29. The polar vibrations' mean frequency, weighted by what each adds and taken over inverse squares, is 184 cm⁻¹.", "The lowest optical vibration's kinetic energy is 48% Ir, 40% Te and 13% As, and the highest one's 74% As and 25% Te.", "The remaining notes are on the crystal's structure and ground state.", "Without spin–orbit coupling, a narrow gap in r²SCAN of a compound of Sb, Te, Hg or Tl can be too wide as well as too narrow."], "on_the_method": {"known_error": "In our tests against measurements, in r²SCAN, electronic permittivities over 5, in transition metals' compounds, were typically 16% too high (12 crystals), and static ones from 20 to 40 were 16% off (20, mostly measured at room temperature)."}}, "run_times": {"this_property": ["r²SCAN DFPT Γ-point phonons, permittivity and Born charges with their ground state (12 atoms, 54 k-points, further k-points of its own for the field's response): 68 s on 4 vCPUs (AMD EPYC 9R45)."]}}